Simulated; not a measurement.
{"step": "SiH4* → SiH3* + H*", "covered_by": "hfac*, 3 in the cell, or 1.6 a nm²", "abbreviations": {"hfac": "hexafluoroacetylacetonate, C5HO2F6"}, "face": "Ir(211)", "about": "Part of a network of reactions for the thermal atomic layer deposition of Ir on itself. The slab was cut from the crystal at rev-vdW-DF2's lattice (a = 3.859 Å), and is 8.5 Å thick, with its lowest 50% of atoms held. It has (111) terraces three atoms wide, between (100) steps. In rev-vdW-DF2's tests of this slab with Cl, CO and an adatom, a finer k-mesh than the energies' moved an energy of adsorption by up to 0.008 eV (0.4%), a wider cell (where the site was the same) by 0.009 eV (0.5%), and more held layers by 0.02 eV (1.2%), where the percentages are of those energies' mean size.", "method": "Plane-wave PAW DFT in our DFT code. rev-vdW-DF2 made the structures and vibrations, from starts that learned potentials proposed, and r²SCAN+rVV10, optB88-vdW and RPBE are single points on those structures. optB88-vdW is close kin to rev-vdW-DF2, so their agreement shows little. RPBE has no dispersion, so it binds large fragments too weakly, to the slab and to each other. A star marks what is adsorbed. Energies are electronic, with no zero-point energy unless they say so. PET-MAD ran with D3 dispersion. The slab is Ir120, with its lowest 60 atoms held, in a cell of 1.82 nm² by 27.5 Å, with a dipole correction. Its k-mesh is 2×2 shifted for structures and 2×2 shifted for energies, which are extrapolated from a Gaussian smearing of 0.2 eV. Each energy had a search for lower electronic states. rev-vdW-DF2's also tested for a magnet, and the other methods have spin only where it found one. In a bond or a structure the slab's atoms are marked (s) and the layer's (l), and z is from the slab's highest atom under the layer alone. Atoms count as bonded within 1.22 times the sum of their covalent radii plus 0.1 Å, and hollows of different stacking aren't told apart. Wavenumbers are with the slab held still, so by the reduced mass the stretch of a bond to one of its atoms is too low, by up to about half where that atom is much the lighter. The layer is held still too, so the stretch of a heavy atom's bond to one of its light atoms can be several times too low. The layer's copies are spectators, and whatever the equation names is added to them. Every structure has that same count, which stay whole on the slab but are arranged anew, and its energy is taken against the layer alone, as its own search arranged it, which needn't be the lowest way. What is added can squeeze the spectators into the rest of a small cell, which can cost more than on a wide face at this coverage. Only a metal atom that is added, bare or in a complex, may bond to spectators, and not if one of its ligands is their like. Any other bond to one counts as another species, and so as another step. Whether such a layer would form, or last at a process's temperature, isn't tested here. Each reactant and product is at its lowest found, in a cell of its own with the whole layer. But SiH4* was sought by landing the free molecule, so a lower form may lie behind a barrier. A path may pass through such a form, and the values still count from the given one.", "the_layer_alone_in_rev-vdW-DF2": {"copies_by_their_bonds": {"C to 1 Ir (×2); O to 1 Ir (×2)": 2, "C to 1 Ir (×2); O to 1 Ir": 1}}, "search": "The learned potential PET-MAD began 18 scans and 40 guesses with the bonds half made, tried tops in 64 further arrangements of the spectators, and refined the lowest. DFT tried 2 of its lowest paths, and a lower one may exist. Moves between sites, of the spectators too, are taken to be faster than the step.", "known_errors": ["Against 15 barriers of small molecules on Ru, Rh, Ir and NiAl, derived from measurements (three are those of functionals that match molecular beams, one of them RPBE), the mean absolute error was 0.41 eV (46% of the mean size) in rev-vdW-DF2, 0.50 (55%) in r²SCAN+rVV10, 0.35 (39%) in optB88-vdW and 0.16 (18%) in RPBE. On average rev-vdW-DF2 put the 7 from the gas 0.56 eV (77%) too low, the 5 splittings on the surface 0.29 eV (31%) too low and the 3 recombinations 0.28 eV (22%) too high. In rev-vdW-DF2, 29 differences between them of over 0.2 eV (0.87 on average) were 58% off, and 86% had the right sign. So rev-vdW-DF2 missed our pass mark (0.2 eV and 25%, with differences under 50% off and 85% right in sign). RPBE met it. Trends between faces are barely tested. No measured case had a halogen, a precursor or a large ligand, or was on Mo or a silicide.", "That check is of clean faces. Among spectators only two values were checked, water's binding among O on Ru and CO's barrier to burning among O on Rh (with 0.44 of a layer, against the measured 0.5), and the mean absolute error was 0.18 eV (20% of the mean size) in rev-vdW-DF2, 0.33 (37%) in r²SCAN+rVV10, 0.18 (21%) in optB88-vdW and 0.27 (30%) in RPBE. These are too few for a pass.", "A lower arrangement may exist. A fragment that is no step's reactant has seldom had such a start.", "Of 161 random states and tops on covered faces, a search twice as long from another seed found one lower by over 0.1 eV for 29 (18%), by 1.12 eV at most, and only a higher one for 25. It found one for 1 of the 2 that had none.", "In 14 random cases with no spin in the narrower cells, VASP's r²SCAN+rVV10 gave the saddles' heights over their two ends within 0.008 eV of this program's on average (1.0% of their mean size), and 0.04 eV at worst."], "outcome": "The top is a saddle that was converged on DFT's forces, with a negative curvature along its mode. DFT relaxations from its two sides gave the structures before and after it. Those could stop at 0.05 eV/Å, so either may be a shelf and no true minimum. The saddle's mode hardly changes the reacting Si–H distance, so it's mainly another motion, such as a turn, a slide or an approach to the slab.", "top_above_the_reactants_eV": {"covered": {"rev-vdW-DF2": 0.18, "r²SCAN+rVV10": 0.07, "optB88-vdW": 0.27, "RPBE": 0.77, "range": "0.70 eV, 217% of their mean size (0.20 eV without RPBE)"}}, "top_above_the_free_molecule_eV": {"covered": {"rev-vdW-DF2": -0.07, "r²SCAN+rVV10": -0.19, "optB88-vdW": -0.07, "RPBE": 0.91, "range": "1.10 eV, 355% of their mean size (0.12 eV without RPBE)", "signs": "differ, but only by RPBE's"}}, "rates": {"about": "By transition-state theory, at kT/h over the highest in free energy of the top and the two sides, with no tunnelling, diffusion or count of equivalent paths. Where two fragments meet, a constant is per site, and is to be multiplied by both coverages. The adsorbate's atoms vibrate harmonically on a rigid slab, with imaginary modes and those under 50 cm⁻¹ raised to that, which understates the entropy of what is loosely bound. They leave out the layer's own vibrations and the entropy of its arrangements. The products apart have no energy here, so no rise to them is counted.", "°C": [200, 300, 400], "forward": {"rev-vdW-DF2_zero_point_change_to_the_top_eV": -0.01, "rev-vdW-DF2_prefactor_over_the_top_at_300_°C_per_s": "1.2e+11", "log10_rate_constant_per_s": {"rev-vdW-DF2": [9.3, 9.6, 9.8], "r²SCAN+rVV10": [10.4, 10.5, 10.6], "optB88-vdW": [8.3, 8.8, 9.1], "RPBE": [3.0, 4.3, 5.3], "range": [7.4, 6.2, 5.3], "range_without_RPBE": [2.1, 1.7, 1.5]}}, "from_the_gas": {"about": "Of an ideal gas that is trapped at every collision, and then either leaves or takes this step, on 15 sites a nm². It assumes a free way to where the path begins, which may be a ready hole in the layer, so the real chance may be orders of magnitude lower.", "collisions_per_site_and_s_at_10_Pa": [14000.0, 13000.0, 12000.0], "log10_chance_per_collision_if_the_way_in_is_free": {"rev-vdW-DF2": [-2.6, -2.6, -2.5], "r²SCAN+rVV10": [-1.3, -1.5, -1.6], "optB88-vdW": [-2.6, -2.5, -2.5], "RPBE": [-13.0, -11.1, -9.8], "range": [11.7, 9.6, 8.2], "range_without_RPBE": [1.3, 1.1, 0.9]}}}, "in_rev-vdW-DF2": {"apart": {"SiH4*": "it lies clear of the slab", "H*": "H to 2 Ir"}, "along_the_path": {"before": {"eV_against_the_top_on_the_structures_mesh": -0.02, "parting_Si1–H2_Å": 1.51, "bonded": "it lies clear of the slab"}, "top": {"eV_against_the_top_on_the_structures_mesh": 0.0, "parting_Si1–H2_Å": 1.54, "bonded": "no bond to the slab"}, "after": {"eV_against_the_top_on_the_structures_mesh": -1.79, "parting_Si1–H2_Å": 2.73, "bonded": "Si to 2 Ir; H to 2 Ir; H to 1 Ir"}}, "at_the_top": {"bonds_to_the_slab_Å": "none, and the nearest contact is 2.29 Å", "own_bonds_Å": {"Si1–H2": 1.54, "Si1–H3": 1.49, "Si1–H4": 1.49, "Si1–H5": 1.48}, "bader_charge_e": 0.07, "bader_charges_e": {"Si1": 2.58, "H2": -0.61, "H3": -0.65, "H4": -0.62, "H5": -0.63}, "work_function_eV": {"the_layer_alone": 5.92, "with_it": 5.73}, "wavenumbers_cm-1": "34i 94 136 223 286 342 814 853 869 904 926 1793 2159 2195 2219", "to_the_nearest_spectators_Å": ["Si1–H(l) 2.82", "Si1–F(l) 3.17", "Si1–F(l) 3.34"], "structure_Å": "Si1 0.00 0.00 2.27; H2 0.21 1.24 1.37; H3 -0.64 -1.05 1.44; H4 -0.87 0.39 3.41; H5 1.33 -0.45 2.74; H(l) -1.84 2.09 1.87; F(l) 1.28 1.95 4.42; F(l) -0.05 -2.93 3.88"}}, "notes": ["SiH3* has no energy on this layer, as no state was found in which both stay whole, with no bond between them that would count as another species.", "Some of the clean face's values are from a cell of another width.", "In RPBE the reactant lies above the free molecule at this structure, so barriers and rates from that state mean little there."], "doubts": ["Some of these results are doubtful; see the notes after them."], "notes_on_the_results": {"doubts": ["On PET-MAD 39 of 56 starts of SiH4* broke up, so it may split where it reaches the slab, as most of those starts put it in a ready hole in the layer. Its state is only the lowest that stayed whole."]}, "run_times": ["a search for a fragment's layers with the learned potential PET-MAD (218 atoms): 7,757 s on 16 vCPUs (AMD EPYC).", "anneals by molecular dynamics, and relaxations with a learned potential, and not DFT (162 atoms): 133 s on one shared H100.", "relaxations with a learned potential, and not DFT (162 atoms): 2 s on one shared H100.", "rev-vdW-DF2 relaxation of a slab in our DFT code, 4 runs (162 atoms): 438 to 728 s each on 16 vCPUs (AMD EPYC).", "rev-vdW-DF2 single point on a slab in our DFT code, with a search for lower electronic states, 4 runs (162 to 167 atoms): 148 to 1,383 s each on 16 vCPUs (AMD EPYC, Intel Xeon).", "a search for a fragment's poses with the learned potential PET-MAD (125 atoms): 519 s on 16 vCPUs (Intel Xeon).", "a search for a fragment's poses among spectators with the learned potential PET-MAD (167 atoms): 1,099 s on 16 vCPUs (AMD EPYC).", "a search for a step's saddles with the learned potential PET-MAD (167 atoms): 3,851 s on 16 vCPUs (AMD EPYC).", "rev-vdW-DF2 search for a saddle and its ends in our DFT code, with the learned potential PET-MAD choosing the steps (167 atoms): 7,597 s on 16 vCPUs (AMD EPYC).", "r²SCAN+rVV10 single point on a slab in our DFT code, with a search for lower electronic states, 2 runs (162 to 167 atoms): 319 to 561 s each on 16 vCPUs (AMD EPYC, Intel Xeon).", "optB88-vdW single point on a slab in our DFT code, with a search for lower electronic states, 2 runs (162 to 167 atoms): 113 to 239 s each on 16 vCPUs (AMD EPYC).", "RPBE single point on a slab in our DFT code, with a search for lower electronic states, 2 runs (162 to 167 atoms): 130 to 330 s each on 16 vCPUs (AMD EPYC, Intel Xeon).", "rev-vdW-DF2 force constants of an adsorbate by finite differences in our DFT code (167 atoms): 2,303 s on 16 vCPUs (Intel Xeon)."]}